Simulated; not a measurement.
{"formula": "CsK4Pu3O12", "space_group": "C2/m", "property": "orbital make-up of the electronic states", "method": {"name": "r²SCAN+U (U = 1 eV on Pu), with Löwdin's projections of the states", "program": "dft", "known_error": "We haven't tested it with a U on an f shell, and without a U another choice of orbitals often changes a share by 10 to 60% of itself, and typically moves a centre by 0.1 eV, or by 0.3 for an early metal's d and 0.7 for a metal's p."}, "notes": ["The DFT code projects the states on free atoms' orbitals, made orthogonal by Löwdin's method, and our own script averages over energy, so counts and shares are approximate.", "A shell's centre is the mean energy of the middle 80% of its filled states, over all its element's atoms, and its marks are the means around their 10% and 90% points. Its count includes its share of the bonds, so a formally empty shell has one too.", "What a shell has below the lowest energy that is counted, as in the 2s bands of N, O and F, is left out, so its count can be short.", "Energies are from the valence-band top, and states are counted down to −12 eV, or −17 for Cs 5p and K 3p. A shell may have gaps between its marks, so its centre is a mean and needn't be a level. Weight in a distant band can pull a mark far out, and the centre too.", "The U lowers the filled states of the shell that it acts on and raises the empty ones, so these figures depend on its size.", "In reality the 5f states of Pu are much changed by spin–orbit coupling and by correlation, which are left out, so their figures are only a rough guide.", "The shares of the highest filled and the lowest empty state are means over any states that are degenerate with them. Those within 0.3 eV can differ, since a flatter band nearby can outweigh that state.", "The rest of the states lies in shells that aren't named, such as most elements' outer s, or in no orbital, as between the atoms. Most metals' empty p shells aren't projected on, so their neighbours' counts and shares take in part of that weight.", "The empty d shell of Cs isn't projected on, so the other atoms' shares take in part of that weight.", "The d shell of Pu is wide enough to take in part of the neighbours' states, so its weight in the filled states can be too high.", "These states are calculated without spin–orbit coupling, which would split Cs 5p.", "The remaining notes are on the crystal's structure and ground state.", "With spin–orbit coupling a gap in r²SCAN+U is usually too narrow, so it needn't be nearer the real one than the gap without.", "r²SCAN+U can choose the wrong magnetic order, or give one to a crystal that really has none.", "With a U, an order of the f orbitals can distort a crystal far more than it really does."], "caution": "The crystal's structure or ground state is in some doubt; see the notes after the results.", "structure": {"cell": {"a": 8.76, "b": 12.457, "c": 7.597, "beta": 124.61}, "sites": [["Cs", "2a", 0, 0, 0], ["K", "2c", 0, 0, 0.5], ["K", "2d", 0, 0.5, 0.5], ["K", "4e", 0.25, 0.25, 0], ["Pu", "2b", 0, 0.5, 0], ["Pu", "4f", 0.25, 0.25, 0.5], ["O", "4h", 0, 0.2184, 0.5], ["O", "4i", 0.2652, 0, 0.9328], ["O", "8j", 0.0844, 0.3779, 0.2361], ["O", "8j", 0.1909, 0.1498, 0.2994]], "relaxed_in": "r²SCAN+U (U = 1 eV on Pu)", "starting_structure": "a calculated one from the Alexandria database"}, "values": {"filled_shells": {"Cs 5p": {"electrons_per_atom": 5.9, "centre_eV": -6.87, "lower_mark_eV": -7.6, "upper_mark_eV": -3.4}, "K 3p": {"electrons_per_atom": 6.0, "centre_eV": -12.55, "lower_mark_eV": -12.8, "upper_mark_eV": -12.4}, "Pu 6d": {"electrons_per_atom": 1.6, "centre_eV": -3.66, "lower_mark_eV": -4.4, "upper_mark_eV": -1.8}, "Pu 5f": {"electrons_per_atom": 4.8, "centre_eV": -2.28, "lower_mark_eV": -3.7, "upper_mark_eV": -0.8}, "O 2p": {"electrons_per_atom": 4.6, "centre_eV": -2.64, "lower_mark_eV": -4.3, "upper_mark_eV": -0.8}}, "shares_within_0.3_eV_of_the_valence_band_top_percent": {"O 2p": 54, "Pu 5f": 42, "Pu 6d": 1, "the rest": 4}, "shares_within_0.3_eV_of_the_conduction_band_bottom_percent": {"Pu 5f": 88, "O 2p": 9, "Pu 6d": 1, "the rest": 2}, "shares_of_the_highest_filled_state_percent": {"O 2p": 55, "Pu 5f": 42, "the rest": 3}, "shares_of_the_lowest_empty_state_percent": {"Pu 5f": 96, "O 2p": 2, "the rest": 2}, "other_spins_edge_below_the_valence_band_top_eV": 0.51, "other_spins_edge_above_the_conduction_band_bottom_eV": 0.29, "top_and_bottom_have_opposite_spins": false}, "ground_state": {"method": "r²SCAN+U", "program": "dft", "energy_above_hull_meV_per_atom": 71, "magnetic_order": "ferrimagnetic"}, "notes_on_the_results": {"notes": ["The highest energy at which Cs 5p holds most of the states is −6.83 eV, and the next band begins 1.95 eV above that. The highest energy at which K 3p holds most of the states is −12.33 eV, and the next band begins 4.70 eV above that.", "The remaining notes are on the crystal's structure and ground state.", "The crystal's relaxation moved far from the starting structure.", "The crystal's relaxation began in space group Im-3m with 20 atoms in the primitive cell, and didn't keep that symmetry.", "The ground state's moments on plutonium are the spins alone, without the orbital moments that spin–orbit coupling brings. The real moments on plutonium, and their order, may be quite different, or they may vanish.", "The electrons with a U may settle in several states, and this is the lowest that a search found in this cell."]}, "run_times": {"this_property": ["r²SCAN+U single point with density of states (20 atoms, 4×4×4 k-mesh, 9×9×9 k-mesh for the density of states, spin-polarised): 2.7 min on 16 vCPUs (Intel Xeon)."]}}